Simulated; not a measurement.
{"material": "Ru(0001) on Ta₃N₅(110) (pseudobrookite structure)", "family": "metal films on covalent crystals", "design": {"metal": "Ru(0001)", "substrate": "Ta3N5(110)"}, "interface": "Ru(0001) on Ta₃N₅(110) (pseudobrookite structure)", "metal_structure": "hcp", "model": "A clean film on a clean face, at 0 K. It is strained to a common cell with at least six of its atoms to a layer, and never to a smaller one or a multiple of that, even where the two lattices match, so it usually meets the face at many different sites. The work of adhesion is the work to part them, or twice the metal's surface energy if that is less. The contact angle follows from it by the Young–Dupré equation.", "method": "r²SCAN+rVV10 with PAW at 450 eV, in the DFT code. The learned potential PET-MAD searched for the face's reconstruction and the film's placing, and DFT relaxed the lowest that it found, with the ceramic's lower half held and the film's outer layers rigid. There is no dipole correction. Each material's crystal and surface energy, and an insulator's band edges, were calculated once beforehand, and aren't among this design's timed runs.", "check_against_measurements": {"summary": "This method failed its check. The work of adhesion was compared with published wetting, mostly read at second hand. Nearly all is of liquid drops, whose works were divided by 0.78, the median ratio of the liquids' measured tensions to the calculated surface energies. On 27 pairs, changes were 0.65 J/m² off, where 0.45 was allowed and predicting none gives 0.61, and the values were 0.7 J/m² too high on average, perhaps because the measured faces were oxidised. Changes of metal on one crystal were 0.44 off, against 0.70, and changes of crystal 0.92, against 0.36. The angle was not scored, and the height and the barrier are unchecked. Only six of the listed crystals were compared, and no film of Sb, Bi or a compound.", "properties": {}}, "warnings": ["A barrier below about 1 eV may be no barrier at all, since r²SCAN's Fermi level stops near its own conduction edge, which lies up to 0.8 eV below HSE06's."], "work_of_adhesion_J_per_m2": 2.36, "work_to_part_J_per_m2": 2.36, "work_to_part_before_sides_relax_J_per_m2": 3.41, "work_to_part_by_PET_MAD_J_per_m2": 1.65, "given_back_as_sides_relax_J_per_m2": {"film": 0.17, "ceramic": 0.89}, "contact_angle_degrees": 106, "metal_surface_energy_J_per_m2": 3.24, "ceramic_surface_energy_mean_of_both_faces_J_per_m2": 1.48, "first_layer_above_highest_ceramic_atom_angstrom": 1.46, "first_layer_to_nearest_ceramic_atom": {"Ru–N": {"least_angstrom": 1.98, "mean_angstrom": 2.36, "film_atoms": 18, "film_atoms_near_the_least": 12, "near_means_within_angstrom": 0.35}, "Ru–Ta": {"least_angstrom": 2.57, "mean_angstrom": 2.94, "film_atoms": 18, "film_atoms_near_the_least": 9, "near_means_within_angstrom": 0.35}}, "in_the_top_angstrom_of_a_cell_of_the_bare_face": "5 N and 3 Ta", "area_angstrom2": 112.4, "film_principal_strains": [0.0347, -0.0407], "angle_as_laid_between_film_shortest_in_plane_bond_and_face_shortest_repeat_degrees": 0.0, "k_mesh": [5, 2, 1], "electron_barrier_with_HSE06_edges_eV": 0.49, "ceramic_HSE06_gap_on_its_mesh_eV": 2.29, "barrier_range_over_the_middle_atoms_eV": 0.33, "barrier_definition": "The bulk's HSE06 conduction edge, lined up on the electrostatic potential at the slab's middle atoms, less the slab's r²SCAN+rVV10 Fermi level. The range is the span of those atoms' line-ups. That span is between single sites of a thin, relaxed slab, and isn't the mean's error. In 173 test designs the innermost atoms alone moved the mean by at most about 0.25 eV.", "bulk_HSE06_and_r2SCAN_edges_seconds_on_16_CPUs": 50, "crystals": ["Ta₃N₅ is indexed in Cmcm, with a = 3.869 Å, b = 10.242 Å, c = 10.269 Å, as DFT relaxed it. It started from the Crystallography Open Database's entry 1005006, which PET-MAD relaxed first."], "structure_relaxed_by_PET_MAD": {"cell_angstrom": [[0.0, 5.474, 0.0], [-20.538, 0.0, 0.0], [0.0, 0.0, 28.63]], "elements": ["N", "N", "N", "N", "N", "N", "Ta", "Ta", "Ta", "Ta", "Ta", "Ta", "N", "N", "N", "N", "N", "N", "N", "N", "Ta", "Ta", "Ta", "Ta", "Ta", "Ta", "N", "N", "N", "N", "N", "N", "N", "N", "N", "N", "N", "N", "Ta", "Ta", "Ta", "Ta", "Ta", "Ta", "N", "N", "N", "N", "N", "N", "N", "N", "Ta", "Ta", "Ta", "Ta", "Ta", "Ta", "N", "N", "N", "N", "N", "N", "N", "N", "N", "N", "N", "N", "Ta", "Ta", "Ta", "Ta", "Ta", "Ta", "N", "N", "N", "N", "N", "N", "N", "N", "Ta", "Ta", "Ta", "Ta", "Ta", "Ta", "N", "N", "N", "N", "N", "N", "Ru", "Ru", "Ru", "Ru", "Ru", "Ru", "Ru", "Ru", "Ru", "Ru", "Ru", "Ru", "Ru", "Ru", "Ru", "Ru", "Ru", "Ru", "Ru", "Ru", "Ru", "Ru", "Ru", "Ru", "Ru", "Ru", "Ru", "Ru", "Ru", "Ru", "Ru", "Ru", "Ru", "Ru", "Ru", "Ru", "Ru", "Ru", "Ru", "Ru", "Ru", "Ru", "Ru", "Ru", "Ru", "Ru", "Ru", "Ru", "Ru", "Ru", "Ru", "Ru", "Ru", "Ru", "Ru", "Ru", "Ru", "Ru", "Ru", "Ru", "Ru", "Ru", "Ru", "Ru", "Ru", "Ru", "Ru", "Ru", "Ru", "Ru", "Ru", "Ru"], "positions_angstrom": [[-0.776, 0.036, 5.5], [-11.045, 0.036, 5.5], [-4.36, 0.037, 5.501], [-14.629, 0.037, 5.501], [-7.702, 4.826, 5.829], [-17.972, 4.826, 5.829], [-2.567, 4.678, 6.057], [-12.836, 4.678, 6.057], [-5.754, 4.143, 6.212], [-16.023, 4.143, 6.212], [-9.651, 4.142, 6.213], [-19.92, 4.142, 6.213], [-1.256, 3.118, 6.431], [-11.525, 3.118, 6.431], [-3.881, 3.115, 6.414], [-14.15, 3.115, 6.414], [-9.062, 2.206, 6.679], [-19.332, 2.206, 6.679], [-6.342, 2.207, 6.684], [-16.611, 2.207, 6.684], [-4.527, 1.451, 7.017], [-14.796, 1.451, 7.017], [-0.609, 1.45, 7.02], [-10.878, 1.45, 7.02], [-7.702, 0.859, 7.236], [-17.971, 0.859, 7.236], [-2.568, 0.352, 7.558], [-12.837, 0.352, 7.558], [-9.551, 5.156, 7.774], [-19.82, 5.156, 7.774], [-5.855, 5.155, 7.775], [-16.124, 5.155, 7.775], [-0.764, 1.585, 9.109], [-11.033, 1.585, 9.109], [-4.371, 1.586, 9.109], [-14.64, 1.586, 9.109], [-7.702, 0.893, 9.326], [-17.972, 0.893, 9.326], [-2.568, 0.529, 9.588], [-12.837, 0.529, 9.588], [-5.751, 5.379, 9.769], [-16.02, 5.379, 9.769], [-9.652, 5.379, 9.769], [-19.921, 5.379, 9.769], [-1.223, 4.551, 10.082], [-11.492, 4.551, 10.082], [-3.912, 4.551, 10.082], [-14.181, 4.551, 10.082], [-9.05, 3.646, 10.443], [-19.323, 3.65, 10.419], [-6.363, 3.655, 10.442], [-16.627, 3.658, 10.415], [-4.503, 2.813, 10.68], [-14.781, 2.808, 10.677], [-0.628, 2.817, 10.668], [-10.897, 2.807, 10.685], [-7.704, 2.181, 10.922], [-17.965, 2.201, 10.883], [-2.59, 1.853, 11.116], [-12.841, 1.851, 11.153], [-9.486, 1.144, 11.412], [-19.762, 1.145, 11.356], [-5.896, 1.157, 11.368], [-16.16, 1.175, 11.339], [-0.82, 2.993, 12.71], [-11.023, 2.976, 12.775], [-4.382, 2.917, 12.774], [-14.672, 2.957, 12.76], [-7.68, 2.22, 13.098], [-17.98, 2.279, 12.96], [-2.57, 1.893, 13.184], [-12.888, 1.933, 13.231], [-5.746, 1.253, 13.36], [-16.095, 1.274, 13.362], [-9.677, 1.346, 13.456], [-19.965, 1.335, 13.355], [-1.238, 0.422, 13.453], [-11.498, 0.45, 13.58], [-3.908, 0.432, 13.731], [-14.23, 0.485, 13.76], [-9.069, 5.144, 14.391], [-19.428, 5.252, 14.464], [-6.344, 4.898, 13.704], [-16.686, 4.954, 13.732], [-4.539, 4.171, 14.338], [-14.866, 4.182, 14.31], [-0.714, 4.199, 14.303], [-10.992, 4.193, 14.321], [-7.715, 3.705, 14.501], [-18.043, 3.631, 14.488], [-2.542, 3.194, 14.843], [-12.877, 3.293, 14.801], [-9.66, 2.575, 15.1], [-19.86, 2.704, 14.785], [-5.54, 2.367, 15.266], [-16.31, 2.514, 15.032], [-3.836, 5.285, 16.805], [-3.806, 2.522, 16.509], [-6.142, 0.994, 16.662], [-6.151, 3.747, 16.675], [-8.436, 2.22, 16.742], [-10.756, 0.705, 16.783], [-8.47, 5.071, 16.722], [-10.648, 3.444, 16.825], [-12.96, 1.974, 16.693], [-15.236, 0.383, 16.814], [-12.996, 4.565, 16.61], [-15.321, 3.049, 16.749], [-17.477, 1.635, 16.749], [-19.78, 0.018, 16.633], [-17.471, 4.423, 16.914], [-19.828, 2.763, 16.756], [-22.102, 1.258, 16.793], [-22.184, 3.972, 16.743], [-3.103, 1.204, 18.865], [-3.148, 3.867, 18.859], [-5.396, 2.356, 18.825], [-5.406, 5.123, 18.827], [-7.68, 3.624, 18.812], [-9.956, 2.048, 18.916], [-7.654, 0.864, 18.828], [-9.955, 4.837, 18.854], [-12.242, 3.314, 18.813], [-14.483, 1.793, 18.851], [-12.268, 0.538, 18.788], [-14.509, 4.501, 18.836], [-16.806, 2.967, 18.891], [-19.091, 1.423, 18.807], [-16.762, 0.317, 18.908], [-19.106, 4.207, 18.838], [-21.362, 2.681, 18.839], [-21.362, -0.074, 18.794], [-3.86, 5.243, 21.002], [-3.86, 2.506, 21.002], [-6.142, 0.986, 21.002], [-6.142, 3.723, 21.002], [-8.424, 2.202, 21.002], [-10.706, 0.682, 21.002], [-8.424, 4.939, 21.002], [-10.706, 3.419, 21.002], [-12.988, 1.898, 21.002], [-15.27, 0.377, 21.002], [-12.988, 4.635, 21.002], [-15.27, 3.114, 21.002], [-17.552, 1.594, 21.002], [-19.834, 0.073, 21.002], [-17.552, 4.331, 21.002], [-19.834, 2.81, 21.002], [-22.116, 1.29, 21.002], [-22.116, 4.027, 21.002], [-3.1, 1.188, 23.13], [-3.1, 3.926, 23.13], [-5.382, 2.405, 23.13], [-5.382, 5.142, 23.13], [-7.664, 3.621, 23.13], [-9.946, 2.101, 23.13], [-7.664, 0.884, 23.13], [-9.946, 4.838, 23.13], [-12.228, 3.317, 23.13], [-14.51, 1.797, 23.13], [-12.228, 0.58, 23.13], [-14.51, 4.534, 23.13], [-16.792, 3.013, 23.13], [-19.074, 1.492, 23.13], [-16.792, 0.276, 23.13], [-19.074, 4.23, 23.13], [-21.356, 2.709, 23.13], [-21.356, -0.028, 23.13]]}, "structure_relaxed_by_DFT": {"cell_angstrom": [[0.0, 5.474, 0.0], [-20.538, 0.0, 0.0], [0.0, 0.0, 28.63]], "elements": ["N", "N", "N", "N", "N", "N", "Ta", "Ta", "Ta", "Ta", "Ta", "Ta", "N", "N", "N", "N", "N", "N", "N", "N", "Ta", "Ta", "Ta", "Ta", "Ta", "Ta", "N", "N", "N", "N", "N", "N", "N", "N", "N", "N", "N", "N", "Ta", "Ta", "Ta", "Ta", "Ta", "Ta", "N", "N", "N", "N", "N", "N", "N", "N", "Ta", "Ta", "Ta", "Ta", "Ta", "Ta", "N", "N", "N", "N", "N", "N", "N", "N", "N", "N", "N", "N", "Ta", "Ta", "Ta", "Ta", "Ta", "Ta", "N", "N", "N", "N", "N", "N", "N", "N", "Ta", "Ta", "Ta", "Ta", "Ta", "Ta", "N", "N", "N", "N", "N", "N", "Ru", "Ru", "Ru", "Ru", "Ru", "Ru", "Ru", "Ru", "Ru", "Ru", "Ru", "Ru", "Ru", "Ru", "Ru", "Ru", "Ru", "Ru", "Ru", "Ru", "Ru", "Ru", "Ru", "Ru", "Ru", "Ru", "Ru", "Ru", "Ru", "Ru", "Ru", "Ru", "Ru", "Ru", "Ru", "Ru", "Ru", "Ru", "Ru", "Ru", "Ru", "Ru", "Ru", "Ru", "Ru", "Ru", "Ru", "Ru", "Ru", "Ru", "Ru", "Ru", "Ru", "Ru", "Ru", "Ru", "Ru", "Ru", "Ru", "Ru", "Ru", "Ru", "Ru", "Ru", "Ru", "Ru", "Ru", "Ru", "Ru", "Ru", "Ru", "Ru"], "positions_angstrom": [[-0.776, 0.036, 5.5], [-11.045, 0.036, 5.5], [-4.36, 0.037, 5.501], [-14.629, 0.037, 5.501], [-7.702, 4.826, 5.829], [-17.972, 4.826, 5.829], [-2.567, 4.678, 6.057], [-12.836, 4.678, 6.057], [-5.754, 4.143, 6.212], [-16.023, 4.143, 6.212], [-9.651, 4.142, 6.213], [-19.92, 4.142, 6.213], [-1.256, 3.118, 6.431], [-11.525, 3.118, 6.431], [-3.881, 3.115, 6.414], [-14.15, 3.115, 6.414], [-9.062, 2.206, 6.679], [-19.332, 2.206, 6.679], [-6.342, 2.207, 6.684], [-16.611, 2.207, 6.684], [-4.527, 1.451, 7.017], [-14.796, 1.451, 7.017], [-0.609, 1.45, 7.02], [-10.878, 1.45, 7.02], [-7.702, 0.859, 7.236], [-17.971, 0.859, 7.236], [-2.568, 0.352, 7.558], [-12.837, 0.352, 7.558], [-9.551, 5.156, 7.774], [-19.82, 5.156, 7.774], [-5.855, 5.155, 7.775], [-16.124, 5.155, 7.775], [-0.764, 1.585, 9.109], [-11.033, 1.585, 9.109], [-4.371, 1.586, 9.109], [-14.64, 1.586, 9.109], [-7.702, 0.893, 9.326], [-17.972, 0.893, 9.326], [-2.568, 0.529, 9.588], [-12.837, 0.529, 9.588], [-5.751, 5.379, 9.769], [-16.02, 5.379, 9.769], [-9.652, 5.379, 9.769], [-19.921, 5.379, 9.769], [-1.223, 4.551, 10.082], [-11.492, 4.551, 10.082], [-3.912, 4.551, 10.082], [-14.181, 4.551, 10.082], [-9.046, 3.643, 10.428], [-19.315, 3.651, 10.407], [-6.367, 3.648, 10.419], [-16.627, 3.653, 10.4], [-4.517, 2.813, 10.698], [-14.788, 2.813, 10.689], [-0.62, 2.825, 10.688], [-10.889, 2.814, 10.706], [-7.701, 2.188, 10.941], [-17.966, 2.214, 10.904], [-2.583, 1.849, 11.106], [-12.838, 1.844, 11.138], [-9.5, 1.135, 11.394], [-19.772, 1.147, 11.34], [-5.898, 1.151, 11.348], [-16.147, 1.169, 11.311], [-0.802, 2.986, 12.702], [-11.023, 2.963, 12.762], [-4.393, 2.88, 12.759], [-14.681, 2.923, 12.746], [-7.68, 2.21, 13.068], [-17.958, 2.232, 12.945], [-2.558, 1.893, 13.17], [-12.884, 1.925, 13.216], [-5.721, 1.248, 13.359], [-16.083, 1.263, 13.327], [-9.662, 1.35, 13.449], [-19.949, 1.323, 13.348], [-1.231, 0.435, 13.503], [-11.496, 0.464, 13.615], [-3.903, 0.44, 13.801], [-14.22, 0.472, 13.789], [-9.052, 5.127, 14.334], [-19.385, 5.25, 14.427], [-6.329, 4.869, 13.635], [-16.672, 4.924, 13.664], [-4.554, 4.151, 14.318], [-14.883, 4.17, 14.28], [-0.679, 4.195, 14.311], [-10.994, 4.202, 14.306], [-7.686, 3.702, 14.46], [-18.02, 3.652, 14.474], [-2.538, 3.188, 14.822], [-12.879, 3.289, 14.792], [-9.692, 2.547, 15.112], [-19.826, 2.706, 14.761], [-5.58, 2.369, 15.237], [-16.277, 2.446, 15.028], [-3.844, 5.29, 16.754], [-3.838, 2.522, 16.511], [-6.16, 1.006, 16.635], [-6.166, 3.755, 16.653], [-8.435, 2.232, 16.709], [-10.73, 0.725, 16.756], [-8.459, 5.073, 16.685], [-10.663, 3.432, 16.787], [-12.963, 1.984, 16.666], [-15.235, 0.418, 16.777], [-12.987, 4.571, 16.544], [-15.316, 3.084, 16.712], [-17.469, 1.649, 16.717], [-19.779, 0.052, 16.625], [-17.495, 4.397, 16.873], [-19.834, 2.77, 16.744], [-22.123, 1.278, 16.755], [-22.201, 3.978, 16.677], [-3.106, 1.189, 18.824], [-3.149, 3.889, 18.828], [-5.41, 2.351, 18.82], [-5.406, 5.128, 18.772], [-7.68, 3.628, 18.787], [-9.954, 2.064, 18.879], [-7.651, 0.872, 18.795], [-9.97, 4.842, 18.809], [-12.264, 3.306, 18.783], [-14.498, 1.796, 18.818], [-12.253, 0.56, 18.754], [-14.502, 4.544, 18.809], [-16.807, 2.993, 18.856], [-19.091, 1.452, 18.792], [-16.789, 0.281, 18.871], [-19.104, 4.209, 18.804], [-21.384, 2.692, 18.798], [-21.368, -0.054, 18.772], [-3.864, 5.251, 20.928], [-3.864, 2.514, 20.928], [-6.146, 0.994, 20.928], [-6.146, 3.731, 20.928], [-8.428, 2.21, 20.928], [-10.71, 0.69, 20.928], [-8.428, 4.947, 20.928], [-10.71, 3.427, 20.928], [-12.992, 1.906, 20.928], [-15.275, 0.385, 20.928], [-12.992, 4.643, 20.928], [-15.275, 3.122, 20.928], [-17.557, 1.602, 20.928], [-19.839, 0.081, 20.928], [-17.557, 4.339, 20.928], [-19.839, 2.818, 20.928], [-22.121, 1.298, 20.928], [-22.121, 4.035, 20.928], [-3.104, 1.196, 23.056], [-3.104, 3.933, 23.056], [-5.386, 2.413, 23.056], [-5.386, 5.15, 23.056], [-7.668, 3.629, 23.056], [-9.95, 2.109, 23.056], [-7.668, 0.892, 23.056], [-9.95, 4.846, 23.056], [-12.232, 3.325, 23.056], [-14.514, 1.805, 23.056], [-12.232, 0.588, 23.056], [-14.514, 4.542, 23.056], [-16.796, 3.021, 23.056], [-19.078, 1.5, 23.056], [-16.796, 0.284, 23.056], [-19.078, 4.238, 23.056], [-21.36, 2.717, 23.056], [-21.36, -0.02, 23.056]]}, "notes_on_the_results": {"warnings": ["The ceramic's top, from which the height is taken, is at its highest N, and 0.26 Å above the bare face's. Of the atoms in its outer 1 Å, 6 of 10 N have risen by 0.13 to 0.35 Å and 3 of 10 N have sunk by 0.22 to 0.44 Å. The rest have kept their heights within 0.1 Å."]}, "run_times": ["search of a film's placings with PET-MAD (168 atoms): 109 s on 16 vCPUs (Intel Xeon).", "r²SCAN+rVV10 relaxation of a slab, 5 runs (72 to 168 atoms): 60 to 1,660 s each on 16 vCPUs (AMD EPYC, Intel Xeon).", "r²SCAN+rVV10 levels of a slab (168 atoms): 218 s on 16 vCPUs (Intel Xeon)."]}